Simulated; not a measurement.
{"formula": "Ta0.733W0.267B", "space_group": "Cmcm", "property": "random alloy", "of": {"alloy": "Ta1-xWxB", "x": 0.267}, "method": {"name": "r²SCAN on a special quasirandom cell of 60 atoms, at 0 K and without the entropy of mixing", "program": "The DFT code, and icet 4.0 for the arrangement", "known_error": "We have no test on such alloys, and in our tests on eight alloys of two metals, the mixing energy missed the measured or fitted one by 17 meV per atom on average, and by 48 in Cu–Au."}, "notes": ["Neither end member was found to have moments, and the cell was calculated without spin.", "The formation energy is relative to bcc W, bcc Ta and α-rhombohedral B.", "Our list of phases has no other structure of this formula, so none was compared."], "structure": {"cell": {"a": 3.252, "b": 8.603, "c": 3.135}, "sites": [[{"Ta": 0.733, "W": 0.267}, "4c", 0, 0.1453, 0.25], ["B", "4c", 0, 0.4393, 0.25]], "relaxed_in": "r²SCAN", "starting_structure": "one between the relaxed TaB and WB, both begun in the structure of TaB, which is a measured one from the Crystallography Open Database"}, "values": {"mixing_energy_meV_per_atom": -8.3, "interaction_parameter_eV_per_shared_site": -0.085, "formation_energy_eV_per_atom": -0.754, "density_g_per_cm3": 14.58, "volume_Å3_per_atom": 10.97, "volume_above_vegards_law_percent": -0.2}, "ground_state": {"method": "r²SCAN", "program": "dft", "energy_above_hull_meV_per_atom": 2}, "notes_on_the_results": {"notes": ["Among measured and predicted phases the hull is of Ta3WB4 (Pm) and TaWB2 (Amm2), and lies 10 meV per atom below the end members in this structure, from which the mixing energy is taken.", "The mixing energy takes the end members on the cell's own k-points, and would be −8.2 meV per atom with them on their usual meshes. In our tests on small cells of metals, the k-points left errors of up to 4 meV per atom in the mixing energy.", "The structure is the supercell's average, in TaB's symmetry, and the atoms lie up to 0.03 Å from its sites. A learned potential took the relaxation's first steps, and DFT finished it."]}, "run_times": {"this_property": ["r²SCAN single point, 10 runs (4 atoms): from 4 s (200 k-points, spin-polarised) to 23 s (2,250 k-points) on 4 vCPUs, summing to 99 s.", "r²SCAN single point (60 atoms, 150 k-points): 2.6 min on 16 vCPUs (AMD EPYC).", "r²SCAN relaxation, 3 runs (4 atoms): from 5 s (864 k-points, 4 steps) to 60 s (4,480 k-points, 6 steps) on 4 vCPUs, summing to 76 s.", "r²SCAN relaxation, 2 runs: 15 s (4 atoms, 4,992 k-points, 6 steps) and 98 s (60 atoms, 4×4×4 k-mesh, 4 steps) on 16 vCPUs (AMD EPYC).", "r²SCAN single point with band energies, 2 runs (4 atoms): 10 s (972 k-points, bands at 704 k-points) and 12 s (1,080 k-points, bands at 775 k-points) on 4 vCPUs.", "r²SCAN single point with density of states (4 atoms, 4,000 k-points): 9 s on 4 vCPUs (AMD EPYC).", "r²SCAN+SOC single point with density of states (4 atoms, 4,000 k-points): 45 s on 4 vCPUs (Intel Xeon 6975P-C).", "The learned potential PET-MAD, first guess at the structure, which DFT may not use (4 atoms): 11 s on 4 vCPUs (AMD EPYC).", "The learned potential PET-MAD, relaxations of the shaken end members, with the choice of their supercell (60 atoms): 20 s on 4 vCPUs (Intel Xeon).", "icet and the learned potential PET-MAD, search for a special quasirandom structure, and its relaxation to start DFT from (60 atoms): 32 s on 4 vCPUs (Intel Xeon).", "Together these used 92 vCPU-minutes.", "Of these, the runs added for a random alloy's supercell (methods run: r²SCAN, a learned potential) used 89 vCPU-minutes.", "A calculation may also rest on runs that weren't added for it.", "Its runs, timed or not, include those on its pure end members."]}}